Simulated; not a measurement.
{"formula": "MnSb2O6Se", "space_group": "C2/c", "property": "electric field gradients and quadrupole couplings", "method": {"name": "r²SCAN+U (U = 1.7 eV on Mn)", "program": "dft", "known_error": "In our tests on 74 crystals, none a known magnet or with a U, 83 quadrupole couplings lay typically 10% from the measured ones, but small ones can be far off, and in four salts with nearly degenerate d orbitals Fe's Mössbauer splittings were mostly 1.6 to 3 times too large."}, "notes": ["The gradients are for atoms at rest. Vzz is the tensor's principal value of largest size. A coupling is the size of eQVzz/h, for the isotope's tabulated quadrupole moment Q (Stone, IAEA, INDC(NDS)-0833, 2021). A site's number counts its element's sites in the structure's order.", "Spin–orbit coupling is left out, which can move the gradients at and beside Sb. In our tests it moved some heavy elements' by next to nothing, and Bi's in Bi₂Se₃ by over half.", "The gradients are those of the magnetic state, whose order, uneven filling of the orbitals or slight distortion can give a site a gradient or an asymmetry that the structure's symmetry forbids. Where it makes a site's atoms differ, the largest is given. An NQR line leaves out the hyperfine field of that order, which would split it.", "The remaining notes are on the crystal's structure and ground state.", "In our tests on oxides, the gap in r²SCAN with a U missed measured ones by 0.5 eV on average, and was about as often too wide as too narrow.", "r²SCAN+U can choose the wrong magnetic order, or give one to a crystal that really has none."], "caution": "Some of these results are doubtful; see the notes after them.", "values": {"sites": {"Mn": {"Vzz_1e21_V_per_m2": -10.5, "asymmetry": 0.94, "isotope": "55Mn", "quadrupole_coupling_size_MHz": 84.0, "highest_NQR_line_MHz": 22.4}, "Sb": {"Vzz_1e21_V_per_m2": -33.9, "asymmetry": 0.26, "Vzz_axis": "at 38° to its shortest bond (to O)", "isotope": "121Sb", "quadrupole_coupling_size_MHz": 445, "highest_NQR_line_MHz": 132}, "O1": {"Vzz_1e21_V_per_m2": -4.99, "asymmetry": 0.74, "isotope": "17O", "quadrupole_coupling_size_MHz": 3.09, "highest_NQR_line_MHz": 0.852}, "O2": {"Vzz_1e21_V_per_m2": 14.3, "asymmetry": 0.13, "isotope": "17O", "quadrupole_coupling_size_MHz": 8.86, "highest_NQR_line_MHz": 2.65}, "O3": {"Vzz_1e21_V_per_m2": 7.03, "asymmetry": 0.8, "isotope": "17O", "quadrupole_coupling_size_MHz": 4.35, "highest_NQR_line_MHz": 1.19}, "Se": {"Vzz_1e21_V_per_m2": -38.2, "asymmetry": 0.66}}}, "structure": {"cell": {"a": 9.287, "b": 5.969, "c": 11.219, "beta": 103.62}, "sites": [["Mn", "4c", 0.25, 0.25, 0], ["Sb", "8f", 0.1182, 0.2223, 0.5728], ["O", "8f", 0.0607, 0.1494, 0.0775], ["O", "8f", 0.1423, 0.021, 0.8093], ["O", "8f", 0.194, 0.428, 0.4457], ["Se", "4e", 0, 0.1517, 0.25]], "relaxed_in": "r²SCAN+U (U = 1.7 eV on Mn)", "starting_structure": "a calculated one from the Open Quantum Materials Database"}, "ground_state": {"method": "r²SCAN+U", "program": "dft", "energy_above_hull_meV_per_atom": 284, "magnetic_order": "antiferromagnetic"}, "notes_on_the_results": {"notes": ["By Löwdin's projections, Sb's p orbital along the axis of Vzz holds 0.82 electrons, and the two across it 0.53 each on average. These counts move charge from anions to cations, so they compare only between sites with like neighbours, and to about 0.03 electron. In our tests such counts followed large changes of a gradient, but not always those of about 10%.", "Where the asymmetry is near 1, Vzz's sign and axis say little."]}, "run_times": {"this_property": ["r²SCAN+U single point with electric field gradients (40 atoms, 72 k-points, spin-polarised): 78 s on 16 vCPUs (AMD EPYC).", "r²SCAN+U single point (40 atoms, 72 k-points, spin-polarised): 92 s on 16 vCPUs (AMD EPYC).", "Together these used 45 vCPU-minutes."]}}